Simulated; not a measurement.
{"formula": "Ni15SnGe4", "space_group": "P4/mmm", "property": "plasma frequency and Fermi velocity", "method": {"name": "r²SCAN", "program": "The DFT code and BoltzTraP2 26.3.1", "known_error": "In our tests on 28 metals, its plasma frequencies missed the measured ones by 13% in the median and were mostly too high, most of all in the magnets Fe and FeSn, at 1.7 and 2.6 times the measured."}, "notes": ["BoltzTraP2 interpolated the bands from 255 irreducible k-points. The sums over the Fermi surface are at 300 K, without spin–orbit coupling. The plasma frequency is Drude's, unscreened. All electrons are taken to have one mean free path λ, which isn't calculated. Correlations that make electrons heavier are left out.", "These are the figures of the magnetic order that is given, and can change much with that order."], "caution": "The crystal's structure or ground state is in some doubt; see the notes after the results.", "structure": {"cell": {"a": 3.57, "c": 17.775}, "sites": [["Ni", "1a", 0, 0, 0], ["Ni", "2e", 0, 0.5, 0.5], ["Ni", "2g", 0, 0, 0.2056], ["Ni", "2g", 0, 0, 0.4018], ["Ni", "4i", 0, 0.5, 0.108], ["Ni", "4i", 0, 0.5, 0.3036], ["Sn", "1c", 0.5, 0.5, 0], ["Ge", "2h", 0.5, 0.5, 0.205], ["Ge", "2h", 0.5, 0.5, 0.4017]], "relaxed_in": "r²SCAN", "starting_structure": "a calculated one from the Alexandria database"}, "values": {"plasma_frequency_eV": 1.79, "rms_fermi_velocity_1e5_m_per_s": 1.8, "resistivity_times_mean_free_path_1e-16_ohm_m2": 33.4, "lowest_plasma_frequency_eV": 1.53, "highest_plasma_frequency_eV": 1.9, "resistivity_times_mean_free_path_along_best_axis_1e-16_ohm_m2": 28.1, "resistivity_times_mean_free_path_along_worst_axis_1e-16_ohm_m2": 53.3, "spin_polarisation_of_current_percent": 10}, "ground_state": {"method": "r²SCAN", "program": "dft", "energy_above_hull_meV_per_atom": 7, "magnetic_order": "ferromagnetic", "kind_of_order_is_decided_in_this_method": false}, "notes_on_the_results": {"notes": ["The plasma frequency is 1.90 eV in the ab plane and 1.53 along c, with a root mean square of 1.79.", "The resistivity times λ is 28.1 × 10⁻¹⁶ Ω m² in the ab plane and 53.3 along c, with a harmonic mean of 33.4.", "The mean plasma frequency is 1.33 eV for the majority spin and 1.20 eV for the minority spin, which add in squares. In these sums the two spins have 0.11 and 0.32 states per eV and atom, with root-mean-square velocities of 2.60 and 1.40 × 10⁵ m/s. With one relaxation time, the current's spin polarisation is 10%, in favour of the majority spin.", "The remaining notes are on the crystal's structure and ground state.", "The magnetic order is undecided, since the lowest states are too close to rank with confidence. DFT often gives a metal weak moments that the real one lacks, so this one's may not be real."]}, "run_times": {"this_property": ["r²SCAN single point with band energies, 7 runs (20 atoms, 1,014 k-points, spin-polarised): from 92 s (bands at 45 k-points) to 3.6 min (bands at 160 k-points) on 16 vCPUs (Intel Xeon), summing to 17 min.", "BoltzTraP2, band interpolation and Boltzmann transport, 3 runs (20 atoms): from 4 s (30 bands, 108 irreducible k-points) to 6 s (32 bands, 255 irreducible k-points) on 4 vCPUs (AMD EPYC), summing to 15 s.", "Together these used 4.7 vCPU-hours."]}}